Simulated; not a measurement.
{"formula": "CeO2", "space_group": "Fm-3m", "property": "a dopant's or impurity's charge states, levels and formation energy", "of": {"defect": "F on O's site"}, "series": ["Guests on O's site in CeO2 (Fm-3m)", "F on O's site in different crystals"], "results": {"r²SCAN": {"method": {"name": "r²SCAN supercell at one k-point, searched from several starting structures in PBEsol, corrected for its size, and set against HSE06's band edges, with the energies of the states that are stable or nearly so from a larger supercell of 117 atoms", "program": "VASP 6.6.1 for the supercells and the alignment of the band edges, and our DFT code for the host's permittivities, gap in HSE06 and competing phases, with our own scripts for the search, the relaxations and the size correction", "known_error": "As it's run here, 16 levels of single donors were 0.12 eV from measured ones on average, or 39% of their mean depth. It gave no value for 4 more, which may be the harder ones. The tests of the method as it's run here weren't blind: the calculation, and our rules for which values count, were refined after results on those cases had been seen, though nothing was fitted to them. With earlier builds and no larger supercell, a blind test missed our pass mark on 20 donors, whose depths were 0.15 eV from measured ones on average (75% of the mean depth). Formation energies were checked only for 8 interstitial 3d metals in Si, and were 0.43 eV (16%) from measured ones on average, and mostly too low.", "formation_energies": "They are VASP's, all lowered by 0.06 eV, which is our DFT code's difference from it on single points at a charge of +1, each with its own elements. That is because VASP's PAW files here are lighter."}, "values": {"host_band_gap_in_HSE06_eV": 3.63, "stable_charges": [1, 0], "further_charges_may_be_stable": true, "transition_levels": [{"charges": "+1/0", "rests_on": "the carrier's orbital in the distorted cell without it, which avoids self-interaction", "above_valence_band_eV": 3.17, "below_conduction_band_eV": 0.45, "kind": "electron localised at the defect"}], "formation_energy_with_fermi_level_at_valence_band_top_eV": {"+1": -3.98, "0": -0.81}, "formation_energy_with_fermi_level_in_mid_gap_eV": -2.17, "growth_for_these_energies": {"chemical_potentials_from_elements_at_0_K_eV": {"F": 0.0, "O": 0.0}}, "unpaired_electrons": {"+1": 0, "0": 1}, "capture_of_a_carrier": {"charge_before": 0, "captures": "hole", "zero_phonon_line_eV": 3.17, "relaxation_energy_eV": 0.5, "mean_phonon_energy_meV": 63, "huang_rhys_factor": 7.9, "classical_barrier_to_nonradiative_capture_eV": 3.56, "emission_peak_if_radiative_eV": 2.67, "emission_width_at_300_K_eV": 0.46}}, "bader_charges": {"method": "Bader's partition of r²SCAN's density in our DFT code, on VASP's structures and spins, in units of e. They are usually much smaller than formal charges.", "by_the_cell's_charge": {"+1": {"guest": -0.78, "atom_that_it_replaces": -1.2, "nearest_neighbours": [{"element": "Ce", "count": 4, "mean_charge": 2.43, "in_the_perfect_crystal": 2.41}, {"element": "O", "count": 6, "mean_charge": -1.2, "in_the_perfect_crystal": -1.2}]}}}, "second_code": {"method": "Our DFT code repeated the stable states in r²SCAN as single points on VASP's structures and spins, with its own PAW files and its own energies of the elements. It then searched each for a lower electronic state, with the spin free and the atoms held. The structures, the band edges, any change in a larger supercell and any hydrogen-like estimate are taken from the first calculation, so those aren't checked. For a localised carrier only the closed shell at its structure was repeated, since its energy is taken from that.", "levels_above_valence_band": {"(+1/0)": {"VASP_eV": 3.17, "dft_eV": 3.17, "difference_as_percent_of_the_gap": -0.2}}, "formation_energy_from_the_elements_in_mid_gap": {"VASP_eV": -2.1, "dft_eV": -2.17, "difference_as_percent": -2.9}, "search_by_charge": {"+1": "It found no state more than 0.05 eV lower."}}}, "HSE06": {"method": {"name": "HSE06 supercell at one k-point, with the atoms relaxed from where r²SCAN left them after a search in PBEsol, and corrected for its size, with r²SCAN's changes of energy in a larger supercell of 117 atoms", "program": "Our DFT code, after the semilocal runs in VASP 6.6.1, with our own scripts for the search, the relaxations and the size correction", "known_error": "As it's run here, 19 levels of single donors were 0.10 eV from measured ones on average, or 32% of their mean depth. It gave no value for 1 more, which may be the harder ones. The tests of the method as it's run here weren't blind: the calculation, and our rules for which values count, were refined after results on those cases had been seen, though nothing was fitted to them. With an earlier build of VASP, no larger supercell and the atoms held, a blind test missed our pass mark on 20 donors, whose depths were 0.13 eV from measured ones on average (59% of the mean depth)."}, "values": {"host_band_gap_eV": 3.63, "stable_charges": [1, 0], "further_charges_may_be_stable": true, "transition_levels": [{"charges": "+1/0", "above_valence_band_eV": 2.99, "below_conduction_band_eV": 0.64}]}}, "DD-RSH-CAM": {"method": {"name": "DD-RSH-CAM supercell at one k-point, with the atoms relaxed from where r²SCAN left them after a search in PBEsol, and corrected for its size, with r²SCAN's changes of energy in a larger supercell of 117 atoms", "program": "Our DFT code, after the semilocal runs in VASP 6.6.1, with our own scripts for the search, the relaxations and the size correction", "known_error": "As it's run here, 20 levels of single donors were 0.15 eV from measured ones on average, or 50% of their mean depth, and mostly too deep. The tests of the method as it's run here weren't blind: the calculation, and our rules for which values count, were refined after results on those cases had been seen, though nothing was fitted to them. With an earlier build of VASP, no larger supercell and the atoms held, a blind test missed our pass mark on 17 donors, whose depths were 0.19 eV from measured ones on average (79% of the mean depth)."}, "values": {"host_band_gap_eV": 5.13, "stable_charges": [1, 0], "further_charges_may_be_stable": true, "transition_levels": [{"charges": "+1/0", "above_valence_band_eV": 3.42, "below_conduction_band_eV": 1.71}], "capture_of_a_carrier": {"charge_before": 0, "captures": "hole", "zero_phonon_line_eV": 3.42, "relaxation_energy_eV": 1.03, "mean_phonon_energy_meV": 65, "huang_rhys_factor": 16.0, "classical_barrier_to_nonradiative_capture_eV": 1.39, "emission_peak_if_radiative_eV": 2.39, "emission_width_at_300_K_eV": 0.66}}}}, "formation_energy_from_the_elements_in_mid_gap": {"about": "The guest comes from its element at 0 K, and any atom that it replaces returns to its own, so no compound limits their chemical potentials. The Fermi level is in the middle of HSE06's gap, and each method has its own lowest charge there. The elements have r²SCAN's structures and magnetic orders in each method, but for weak moments and moves worth under 0.05 eV, and any change that r²SCAN found in a larger supercell is added in each. Unless it's noted otherwise, the r²SCAN and rev-vdW-DF2 values are VASP's, shifted by our DFT code's difference from it on single points in r²SCAN. The HSE06 value comes from the same code and supercells as its levels, with no dispersion forces. The rev-vdW-DF2 value comes from single points in VASP on r²SCAN's structures and spins, at each charge within 0.5 eV of the lowest in r²SCAN. HSE06's and rev-vdW-DF2's formation energies haven't been checked against measurements.", "r²SCAN": {"program": "VASP, shifted towards our DFT code", "charge": 1, "energy_eV": -2.17}, "HSE06": {"program": "our DFT code", "charge": 1, "energy_eV": -2.35, "by_charge_with_fermi_level_at_valence_band_top_eV": {"+1": -4.16, "0": -1.17}}, "rev-vdW-DF2": {"program": "VASP, shifted towards our DFT code", "charge": 1, "energy_eV": -1.8}, "agreement": {"on_the_sign": "they agree", "spread_eV": 0.55, "spread_as_percent_of_the_mean_size": 26}}, "explaining_quantities": {"about": "These are for the first supercell, and the charges that came out stable, except those whose energy is only an estimate. Each functional relaxes from the last one's structure, and stops once it's predicted to gain under 8 meV more (16 in r²SCAN, after its first step), so distances may be a few hundredths of an Å off its own minimum, or still the last one's. One k-point can split bonds that should be equal, by as much as 6% for a soft centre in a narrow gap, and so a splitting of that size doesn't show a real distortion. A guest's move off its site may be false too. Orbitals are Kohn–Sham ones at the supercell's one k-point, which misses the band edges, and count from that functional's own valence-band top with no correction for the cell's charge, so they aren't transition levels. The nearest atoms needn't all be bonded.", "host_band_edges_on_r²SCAN's_structure_with_the_mean_potentials_aligned": {"r²SCAN": {"valence_band_top_eV": 0.0, "conduction_band_bottom_eV": 2.16}, "HSE06": {"valence_band_top_eV": -0.56, "conduction_band_bottom_eV": 3.07}}, "host_static_permittivity_in_r²SCAN_principal_values": [28.2, 28.2, 28.2], "r²SCAN": {"moments_and_shares": "within VASP's atomic spheres", "nearest_atoms_of_the_replaced_atom_Å": {"Ce": [2.35, 2.35, 2.35, 2.35], "O": [2.72, 2.72, 2.72, 2.72, 2.72, 2.72]}, "by_charge": {"+1": {"no_atom_moved_in_this_functional": true, "nearest_atoms_Å": {"Ce": [2.45, 2.45, 2.45, 2.45], "O": [2.67, 2.67, 2.67, 2.67, 2.68, 2.68]}, "guest_off_its_site_Å": 0.0, "largest_move_of_a_host_atom_Å": 0.1, "the_cell's_moment_μB": 0, "highest_filled_orbital": {"eV": -0.23, "percent_on_the_guest": 0}, "lowest_empty_orbital": {"eV": 2.17, "percent_on_the_guest": 0}}, "0": {"nearest_atoms_Å": {"Ce": [2.44, 2.45, 2.45, 2.46], "O": [2.65, 2.65, 2.66, 2.72, 2.72, 2.73]}, "guest_off_its_site_Å": 0.02, "largest_move_of_a_host_atom_Å": 0.1, "percent_of_the_trapped_carrier_on_the_guest": 0}}}, "HSE06": {"moments_and_shares": "Hirshfeld's and Voronoi's, in our DFT code", "nearest_atoms_of_the_replaced_atom_Å": {"Ce": [2.35, 2.35, 2.35, 2.35], "O": [2.72, 2.72, 2.72, 2.72, 2.72, 2.72]}, "by_charge": {"+1": {"nearest_atoms_Å": {"Ce": [2.47, 2.47, 2.47, 2.47], "O": [2.67, 2.67, 2.67, 2.67, 2.68, 2.68]}, "guest_off_its_site_Å": 0.0, "largest_move_of_a_host_atom_Å": 0.11, "the_cell's_moment_μB": 0, "highest_filled_orbital": {"eV": -0.27, "percent_on_the_guest": 0}, "lowest_empty_orbital": {"eV": 3.67, "percent_on_the_guest": 0}}, "0": {"nearest_atoms_Å": {"Ce": [2.46, 2.46, 2.47, 2.47], "O": [2.66, 2.66, 2.66, 2.74, 2.74, 2.75]}, "guest_off_its_site_Å": 0.03, "largest_move_of_a_host_atom_Å": 0.12, "the_cell's_moment_μB": 1, "moment_on_the_guest_μB": 0.0, "highest_filled_orbital": {"eV": 2.86, "percent_on_the_guest": 1}, "lowest_empty_orbital": {"eV": 3.7, "percent_on_the_guest": 0}}}}, "DD-RSH-CAM": {"moments_and_shares": "Hirshfeld's and Voronoi's, in our DFT code", "nearest_atoms_of_the_replaced_atom_Å": {"Ce": [2.35, 2.35, 2.35, 2.35], "O": [2.72, 2.72, 2.72, 2.72, 2.72, 2.72]}, "by_charge": {"+1": {"nearest_atoms_Å": {"Ce": [2.47, 2.47, 2.47, 2.47], "O": [2.66, 2.66, 2.66, 2.66, 2.68, 2.68]}, "guest_off_its_site_Å": 0.0, "largest_move_of_a_host_atom_Å": 0.12, "the_cell's_moment_μB": 0, "highest_filled_orbital": {"eV": -0.31, "percent_on_the_guest": 0}, "lowest_empty_orbital": {"eV": 5.14, "percent_on_the_guest": 0}}, "0": {"nearest_atoms_Å": {"Ce": [2.46, 2.47, 2.48, 2.48], "O": [2.65, 2.65, 2.65, 2.76, 2.76, 2.77]}, "guest_off_its_site_Å": 0.04, "largest_move_of_a_host_atom_Å": 0.13, "the_cell's_moment_μB": 1, "moment_on_the_guest_μB": 0.0, "highest_filled_orbital": {"eV": 1.85, "percent_on_the_guest": 1}, "lowest_empty_orbital": {"eV": 5.16, "percent_on_the_guest": 0}}}}}, "structure": {"host": {"relaxed_in": "r²SCAN", "relaxed_by": "our DFT code", "cell": {"a": 5.438}, "sites": [["Ce", "4a", 0, 0, 0], ["O", "8c", 0.25, 0.25, 0.25]], "starting_structure": "a measured one from the Crystallography Open Database"}, "defect_in_r²SCAN": {"supercell_vectors_Å": [[-2.719, 5.438, 8.156], [8.156, 5.438, 2.719], [-8.156, 5.438, -2.719]], "the_16_nearest_atoms_from_the_guest_by_charge_Å": {"+1": [["Ce", 1.41, 1.42, -1.42], ["Ce", -1.42, -1.42, -1.41], ["Ce", 1.41, -1.42, 1.41], ["Ce", -1.41, 1.42, 1.42], ["O", 0.0, 0.0, 2.67], ["O", 2.67, -0.01, 0.0], ["O", 0.0, 0.01, -2.67], ["O", -2.67, -0.01, 0.0], ["O", 0.0, -2.68, 0.0], ["O", 0.0, 2.68, 0.0], ["O", 2.72, 2.72, -0.02], ["O", -0.02, -2.72, -2.72], ["O", -2.72, 2.72, 0.02], ["O", 0.02, -2.72, 2.72], ["O", 2.72, 0.03, -2.72], ["O", 2.72, -0.03, 2.73]], "0": [["Ce", 1.4, -1.44, 1.39], ["Ce", 1.4, 1.41, -1.43], ["Ce", -1.44, 1.41, 1.4], ["Ce", -1.42, -1.42, -1.42], ["O", -0.02, -0.01, 2.65], ["O", 2.65, -0.02, -0.02], ["O", -0.03, 2.66, -0.01], ["O", 0.02, 0.03, -2.71], ["O", -2.72, 0.02, 0.02], ["O", 0.02, -2.73, 0.02], ["O", 2.68, 2.71, -0.03], ["O", 2.7, -0.04, 2.7], ["O", -0.05, 2.72, 2.72], ["O", 0.01, -2.73, 2.72], ["O", -2.74, 2.72, 0.0], ["O", -2.74, 0.01, 2.72]]}}}, "notes": {"on all the methods": ["Charges from +1 to −1 were calculated, in a supercell of 60 atoms whose images lie 10.2 Å apart. There, at one mean-value k-point, away from Γ, VASP relaxed 14 defect structures with PBEsol, and then, with r²SCAN, the best at each charge that the defect held. A relaxation stops, often at its first step in the second functional, once it is predicted to gain under 4 meV more in the first or 8 meV in the second (16 after its first step), and that gain is counted. One that runs out of steps may have up to 50 meV left. The size correction (after Kumagai and Oba) uses a static permittivity of 28. Of the structures in PBEsol, 4 began from random distortions, at a charge of +1. Where PBEsol left other forms near the best there, the lowest few were relaxed in r²SCAN too. That stage found no clearly lower state that is counted.", "Much of the conduction-band bottom lies on Ce, whose 4f levels r²SCAN misplaces, so the defect's levels are less sure than usual. At a charge of −1 the extra electrons spread widely from each of the search's usual starting structures that settled in PBEsol, whose conduction band lies too low. A DX centre isn't ruled out.", "Only the nearest neighbours are listed, so longer bonds may be left out.", "Every value leaves out spin–orbit coupling, which in r²SCAN narrows the host's gap by 0.07 eV (3%).", "The host was relaxed with its symmetry kept. On a coarser k-mesh that both codes took, VASP's gap with the supercell's PAW files differs from our DFT code's in HSE06 by −0.149 eV (−4.1%), and in DD-RSH-CAM by −0.248 eV (−4.8%). The conduction-band bottom is set by our DFT code's gap, so depths below it from VASP's cells would change by as much against VASP's own.", "DD-RSH-CAM's share of exact exchange comes from the electronic permittivity in r²SCAN, and wasn't made self-consistent. Fitted to the screening in the random-phase approximation on r²SCAN's bands, its inverse range is 1.46 Å⁻¹.", "The search can still miss a lower structure. In 91 settled defects of a random sample, twelve further random starting structures at each charge that they held lowered the least energy at some Fermi level by over 0.1 eV in 11, in r²SCAN's first supercell. The median of those falls was 0.4 eV (17% of the gap), and the largest 1.9 eV. Counting unstable charges too, 27 of 424 states fell by over 0.1 eV. This record's values include no such further random structures.", "To scale any error here, 0.1 eV is 2.8% of this crystal's gap in HSE06. The tests and other runs of ours that the methods' notes cite mostly used earlier builds of the programs."], "on r²SCAN": ["Aligned by the mean electrostatic potential, HSE06's valence-band top lies 0.56 eV below r²SCAN's, and its conduction-band bottom 0.91 eV above r²SCAN's, whose gap is 2.16 eV with the supercell's settings. Unless it is said below, a deep level stays put while those edges move, so its depth changes by that edge's shift.", "With r²SCAN, VASP also relaxed the states that are stable or nearly so in a larger supercell, of 117 atoms whose images lie 12.8 Å apart, and corrected them likewise. That changed their energies by 0.00 eV at +1 and −0.01 eV at 0 with the electron trapped. The results include those changes, while the structures and the relaxation that follows a capture are the first cell's. Any other charge takes the change of the nearest one that was repeated without a trapped carrier. Counting from the valence-band top, the first cell alone gave (+1/0) at 3.19 eV.", "At the level (+1/0) the electron is localised on a single Ce (one with 1 F and 7 O neighbours). Its energy is taken from the orbital that it fills, in the distorted cell with that orbital empty, since r²SCAN would spread it out, and moves with the conduction-band bottom from r²SCAN to HSE06. It isn't known whether the defect can turn negative, since no starting structure put a second electron into the first one's distortion.", "At a charge of +1, it has 4 Ce at 2.45 Å and 6 O at 2.67 Å, where O had 4 Ce at 2.35 Å and 6 O at 2.72 Å. At a charge of 0 the defect has the localised electron. 92% of its orbital is on one Ce. The Ce's 7 bonds to O, of 2.28 to 2.37 Å, lengthen by between 0.05 and 0.09 Å, and its bond to F, of 2.45 Å, hardly changes.", "At a charge of 0 the defect can capture a hole from the valence-band top, which frees 3.17 eV. The atoms then move, by 0.9 amu^½ Å in mass-weighted distance, and give 0.50 eV to phonons, so the emission peaks at 2.67 eV. Of that relaxation, 0.21 eV is the correction for the cell's size, mostly for the ions' polarisation beyond it. The motion and its forces are only those within the cell. By the forces that set off that motion, the phonons' mean energy is 63 meV, and so the Huang–Rhys factor is 7.9. That makes the band 0.42 eV wide at half its height in the cold, and 0.46 eV at 300 K. The two states' parabolas cross 3.6 eV up, which is the classical barrier to capture without light. Any error in HSE06's gap passes into these energies. Stiff modes rule the phonons' mean energy, so the Huang–Rhys factor is a lower bound. In our tests of an earlier version of this method in GaN, emission peaks were 0.15 to 0.9 eV too low, or 4 to 26% of its gap.", "By this method an electron also traps itself in the perfect crystal, by 0.25 eV, so no more than the rest of its depth binds it to the defect.", "HSE06 often makes so wide a gap too narrow, by a few tenths of an eV or, in the widest, by over 2 eV, so levels may lie further from one edge or both than is given, and one just inside the true gap may be missed. The edges' error also passes into the formation energies of charged states, and of those with a shallow or localised carrier.", "The formation energies count from the elements at 0 K, and not from a real growth, since a compound that limits that is held out so that predictions can be checked on it. So they don't tell how readily the defect forms, and may be below zero."], "on HSE06": ["Our DFT code then relaxed the perfect cell and two of the defect's structures in HSE06, on the same lattice. The perfect cell's atoms hardly moved. The valence-band top is the perfect cell's highest level, moved by HSE06's step from its k-point to the true top, and the gap of 3.6 eV is HSE06's by our DFT code.", "At each structure's end our DFT code searched for a lower electronic state, with the net spin free. The atoms were held in that search, so it can miss a state that is lower only once they have moved. For the states that count it found none more than 0.03 eV lower.", "With r²SCAN, VASP also relaxed the states that are stable or nearly so in a larger supercell, of 117 atoms whose images lie 12.8 Å apart, and corrected them likewise. That changed their energies by 0.00 eV at +1 and −0.01 eV at 0. HSE06 wasn't run in that cell, and its energies at those charges are given the same changes. Any other charge takes the change of the nearest one that was repeated without a trapped carrier. Where its own electron is spread and not trapped, that state takes the change of the one without it.", "No negative state was found to be stable in the gap (but no starting structure put a second electron into the first one's distortion).", "Counting from the valence-band top, the study from r²SCAN's energies, in the same gap, has (+1/0) at 3.17 eV. That study's energy at a charge of 0 isn't plain r²SCAN's, whose self-interaction tends to spread a carrier. The trapped electron's energy is taken from its orbital, as calculated in the same structure without that carrier.", "At a charge of +1, it has 4 Ce at 2.47 Å and 6 O at 2.67 Å, where O had 4 Ce at 2.35 Å and 6 O at 2.72 Å. At a charge of 0, with one unpaired electron and 91% of the atoms' spin on one Ce, it has 4 Ce at 2.47 Å and 6 O at 2.66 to 2.75 Å, where O had 4 Ce at 2.35 Å and 6 O at 2.72 Å.", "The defect's own relaxation in HSE06 gained 0.01 eV at +1 and 0.05 eV at 0. With self-interaction taken out, the study in r²SCAN traps an electron 0.45 eV from the conduction-band bottom, at a charge of 0. Methods can differ by half an eV or more on such a carrier, even on one structure.", "Of that relaxation, 0.22 eV is the correction for the cell's size, mostly for the ions' polarisation beyond it. The motion and its forces are only those within the cell. By the forces that set off that motion, the phonons' mean energy is 64 meV, and so the Huang–Rhys factor is 12. That makes the band 0.51 eV wide at half its height in the cold, and 0.56 eV at 300 K. The two states' parabolas cross 1.7 eV up, which is the classical barrier to capture without light. Any error in HSE06's gap passes into these energies. Stiff modes rule the phonons' mean energy, so the Huang–Rhys factor is a lower bound. This hybrid's light, as it's calculated here, wasn't checked against measurement.", "HSE06 often makes so wide a gap too narrow, by a few tenths of an eV or, in the widest, by over 2 eV, so levels may lie further from one edge or both than is given, and one just inside the true gap may be missed."], "on DD-RSH-CAM": ["Our DFT code then relaxed the perfect cell and two of the defect's structures in DD-RSH-CAM, on the same lattice. The perfect cell's atoms hardly moved. The valence-band top is the perfect cell's highest level, moved by DD-RSH-CAM's step from its k-point to the true top, and the gap of 5.1 eV is DD-RSH-CAM's by our DFT code. DD-RSH-CAM's share of exact exchange falls from 100% at short range to 15% at long range, which is the inverse of the crystal's electronic permittivity, and is half way between at 0.3 Å. Where a band edge is made of f levels, DD-RSH-CAM's gap can be far too wide. In our tests of CeO₂ and ThO₂, whose f shells are empty, it is 5.0 and 7.3 eV, where HSE06 gives 3.6 and 6.1.", "At each structure's end our DFT code searched for a lower electronic state, with the net spin free. The atoms were held in that search, so it can miss a state that is lower only once they have moved. For the states that count it found none more than 0.03 eV lower.", "With r²SCAN, VASP also relaxed the states that are stable or nearly so in a larger supercell, of 117 atoms whose images lie 12.8 Å apart, and corrected them likewise. That changed their energies by 0.00 eV at +1 and −0.01 eV at 0. DD-RSH-CAM wasn't run in that cell, and its energies at those charges are given the same changes. Any other charge takes the change of the nearest one that was repeated without a trapped carrier. Where its own electron is spread and not trapped, that state takes the change of the one without it.", "As the Fermi level rises through the gap, the defect's charge goes from +1 to 0. (+1/0) lies 3.42 eV above the valence-band top and 1.71 eV below the conduction-band bottom. No negative state was found to be stable in the gap (but no starting structure put a second electron into the first one's distortion).", "Counting from the valence-band top, the study from r²SCAN's energies, in HSE06's gap of 3.6 eV, has (+1/0) at 3.17 eV. That puts (+1/0) 0.45 eV below HSE06's conduction-band bottom. That study's energy at a charge of 0 isn't plain r²SCAN's, whose self-interaction tends to spread a carrier. The trapped electron's energy is taken from its orbital, as calculated in the same structure without that carrier.", "At a charge of +1, it has 4 Ce at 2.47 Å and 6 O at 2.67 Å, where O had 4 Ce at 2.35 Å and 6 O at 2.72 Å. At a charge of 0, with one unpaired electron and 98% of the atoms' spin on one Ce, it has 4 Ce at 2.47 Å and 6 O at 2.65 to 2.77 Å, where O had 4 Ce at 2.35 Å and 6 O at 2.72 Å.", "The defect's own relaxation in DD-RSH-CAM gained 0.03 eV at +1 and 0.12 eV at 0. With self-interaction taken out, the study in r²SCAN traps an electron 0.45 eV from the conduction-band bottom, at a charge of 0. Methods can differ by half an eV or more on such a carrier, even on one structure.", "At a charge of 0 the defect can capture a hole from the valence-band top, which frees 3.42 eV. The atoms then move, by 1.5 amu^½ Å in mass-weighted distance, and give 1.03 eV to phonons, so the emission peaks at 2.39 eV. Of that relaxation, 0.25 eV is the correction for the cell's size, mostly for the ions' polarisation beyond it. The motion and its forces are only those within the cell. By the forces that set off that motion, the phonons' mean energy is 65 meV, and so the Huang–Rhys factor is 16. That makes the band 0.61 eV wide at half its height in the cold, and 0.66 eV at 300 K. The two states' parabolas cross 1.4 eV up, which is the classical barrier to capture without light. Any error in DD-RSH-CAM's gap passes into these energies. Stiff modes rule the phonons' mean energy, so the Huang–Rhys factor is a lower bound. This hybrid's light, as it's calculated here, wasn't checked against measurement."]}, "run_times": ["HSE06 single point, with a search for lower states, in our DFT code, 2 runs (60 atoms): 139 to 368 s each on 8 vCPUs (AMD EPYC).", "HSE06 relaxation, with a search for lower states, in our DFT code, 3 runs (60 atoms): 388 to 1,737 s each on 8 vCPUs (AMD EPYC, Intel Xeon).", "HSE06 band edges of the host in our DFT code (3 atoms): 9 s on 16 vCPUs (AMD EPYC).", "DD-RSH-CAM single point, with a search for lower states, in our DFT code, 2 runs (60 atoms): 216 to 804 s each on 8 vCPUs (AMD EPYC).", "DD-RSH-CAM relaxation, with a search for lower states, in our DFT code, 3 runs (60 atoms): 564 to 11,048 s each on 8 vCPUs (AMD EPYC, Intel Xeon).", "DD-RSH-CAM band edges of the host in our DFT code (3 atoms): 10 s on 16 vCPUs (AMD EPYC).", "HSE06 single point of a reference in our DFT code, 2 runs (2 atoms): 5 to 10 s each on 8 vCPUs (AMD EPYC).", "r²SCAN single point, with a search for lower states, in our DFT code, 3 runs (60 atoms): 64 to 95 s each on 8 vCPUs (Intel Xeon).", "r²SCAN single point of a reference in our DFT code, 2 runs (2 atoms): 5 to 12 s each on 8 vCPUs (AMD EPYC)."]}